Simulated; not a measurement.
{"formula": "Am2O2Cl", "space_group": "P-3m1", "property": "plasma frequency and Fermi velocity", "method": {"name": "r²SCAN", "program": "The DFT code and BoltzTraP2 26.3.1", "known_error": "In our tests on 28 metals, its plasma frequencies missed the measured ones by 13% in the median and were mostly too high, most of all in the magnets Fe and FeSn, at 1.7 and 2.6 times the measured."}, "notes": ["BoltzTraP2 interpolated the bands from 656 irreducible k-points. The sums over the Fermi surface are at 300 K, without spin–orbit coupling. The plasma frequency is Drude's, unscreened. All electrons are taken to have one mean free path λ, which isn't calculated. Correlations that make electrons heavier are left out.", "In reality an actinide's 5f bands are much changed by spin–orbit coupling and by correlation, which are left out, so these figures are only a rough guide wherever those bands reach the Fermi level.", "These are the figures of the magnetic order that is given, and can change much with that order.", "The remaining notes are on the crystal's structure and ground state.", "Nearly all the compounds of Am from which the hull is built are copies of like elements' compounds, so a missing competing phase is likelier than usual.", "A partly filled 5f shell has several states in r²SCAN, and a calculation can end in one that is up to 0.1 eV per atom above the lowest, with another gap and another ranking of the magnetic orders. In our tests, r²SCAN's volumes for metals with moments on americium ran from 4 to 15% too large. In our tests against measurement, r²SCAN bound trivalent americium too weakly, by about 0.8 eV for each Am atom, and tetravalent by 0.4. So it can make americium divalent where it really isn't.", "The ground state's moments on americium are the spins alone, without the orbital moments that spin–orbit coupling brings. In trivalent americium, the usual kind, the orbital moment cancels the spin, so americium may really have no moment.", "DFT can miss strong correlation in the 5f bands of americium, so the real states at the Fermi level may be quite different.", "Without a U, r²SCAN can turn an insulating oxide or halide with moments into a metal.", "r²SCAN can give a metal moments that are too large, or that the real one lacks, and can choose the wrong order."], "caution": "The crystal's structure or ground state is in some doubt; see the notes after the results.", "structure": {"cell": {"a": 3.961, "c": 7.168}, "sites": [["Am", "2d", "1/3", "2/3", 0.3009], ["O", "2d", "1/3", "2/3", 0.6279], ["Cl", "1a", 0, 0, 0]], "relaxed_in": "r²SCAN", "starting_structure": "a guess, made by putting other elements into another crystal's structure, with its cell estimated from like compounds, by learned potentials and a fit to DFT's volumes"}, "values": {"plasma_frequency_eV": 1.03, "rms_fermi_velocity_1e5_m_per_s": 0.79, "resistivity_times_mean_free_path_1e-16_ohm_m2": 41.1, "lowest_plasma_frequency_eV": 0.86, "highest_plasma_frequency_eV": 1.11, "resistivity_times_mean_free_path_along_best_axis_1e-16_ohm_m2": 39.9, "resistivity_times_mean_free_path_along_worst_axis_1e-16_ohm_m2": 43.8, "spin_polarisation_of_current_percent": 100}, "ground_state": {"method": "r²SCAN", "program": "dft", "energy_above_hull_meV_per_atom": 0, "magnetic_order": "ferromagnetic", "kind_of_order_is_decided_in_this_method": false}, "notes_on_the_results": {"notes": ["The plasma frequency is 1.11 eV in the ab plane and 0.86 along c, with a root mean square of 1.03.", "The resistivity times λ is 39.9 × 10⁻¹⁶ Ω m² in the ab plane and 43.8 along c, with a harmonic mean of 41.1.", "The mean plasma frequency is 1.03 eV for the majority spin and 0.00 eV for the minority spin, which add in squares. In these sums the two spins have 1.27 and 0.00 states per eV and atom. With one relaxation time, the current's spin polarisation is 100%, in favour of the majority spin.", "The remaining notes are on the crystal's structure and ground state.", "The magnetic order is undecided, since the lowest states are too close to rank with confidence."]}, "run_times": {"this_property": ["r²SCAN single point with band energies, 5 runs (5 atoms, 1,536 k-points, spin-polarised): from 40 s (bands at 101 k-points) to 56 s (bands at 320 k-points) on 16 vCPUs (Intel Xeon), summing to 3.9 min.", "BoltzTraP2, band interpolation and Boltzmann transport, 3 runs (5 atoms, 6 bands): from 6 s (261 irreducible k-points) to 8 s (101 irreducible k-points) on 4 vCPUs (Intel Xeon), summing to 21 s.", "Together these used 64 vCPU-minutes."]}}